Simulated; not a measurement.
{"title": "The residual resistivity of Al3Y (D019) with a long-range order of 0.75", "composition, at.%": {"Y": 25.0, "Al": 75.0}, "the perfect crystal": "Al3Y (D019), P6_3/mmc (194)", "series": ["The residual resistivity of Al3Y (D019) as it loses its order", "The residual resistivity of aluminides with a long-range order of about 0.75"], "method": "The Kubo–Greenwood formula, summed by our own script on the levels and velocities of plane-wave PAW DFT in VASP 6.6.1, in r²SCAN, PBEsol and LDA, all on structures that PBEsol relaxed at 400 eV on 2×2×2 k-points. Each method has one self-consistent run on each cell, on 8 other inequivalent k-points, at 400 eV, with a Gaussian smearing of 0.1 eV and the PBE PAW datasets Al and Y_sv. The runs have no spin, and no moments were tried. A periodic cell conducts perfectly by itself, so each one's conductivity, as a mean over directions, was summed with an added scattering rate η of 0.1 to 0.5 eV (a Lorentzian's half width), and fitted to 1/(ρ + aη) + cη. The result is the cells' mean ρ, and the extrapolation is our own. The atoms are at rest, so it leaves out phonons, as well as grain boundaries, surfaces, spin–orbit coupling and localisation beyond the cell.", "structures found by": "Three supercells of different shapes each had 48 Y and 144 Al sites. In each, 9 random atoms of each element swapped places. The long-range order is 1 less the shares of each element's sites that hold the other, so that 0 is random. Each cell was shaken and relaxed on the learned potential PET-MAD, and PBEsol then relaxed its atoms and its cell. The disorder is frozen in, and wasn't annealed. We didn't calculate whether the crystal would hold so much, or would hold it in this form, so a real film may instead have other defects, clusters or a second phase.", "our tests": "We compared about 680 of our results with about 3 defects for each 100 sites, in PBEsol, with the dilute limit by another method and program, which they needn't match exactly. In hosts with ample carriers, about 530 defects with no spin gave a median of 0.99 times that limit, with four fifths between 0.78 and 1.22 times, and all between 0.3 and 2.5. Another 70 weak scatterers, whose limit is under 5 µΩ·cm, gave 0.8 to 2.3 times, and 34 that were run with spin 0.2 to 1.9. In semimetals and other hosts with few carriers, 46 gave 0.1 to 3.3 times. That leaves out the cases that we call unresolved and ten whose guests lay in another place, and no larger amount was compared. The functionals share these errors, so their spread is no bound on them.", "lab check": "This method narrowly passed its lab check on crystals. r²SCAN (or PBEsol, for three with moments) was off by a factor of 1.32 on average, where our limit for passing is 1.35, against the measured residual resistivities of 21 crystals with 2 to 26% of vacancies or solutes. It gave 0.6 to 1.3 times the measured value, but 3.5 times for one nitride whose perfect crystal is unstable. It put in the right order all ten pairs that differ only in amount, and whose measured values differ by over 20%. None had interstitials or exchanged atoms, and none was of NiAl, TiN, Ru, Mo, Rh or Ir.", "doubts": ["Some of these results are doubtful; see the notes after them."], "results": {"r²SCAN": {"the residual resistivity, in µΩ·cm": 102, "the same from each cell alone, µΩ·cm": [98.4, 112, 95.0], "the same from η of 0.2 to 0.6 eV, µΩ·cm": 107, "the same for the perfect crystal, which should give zero, µΩ·cm": 3.1, "states at the Fermi level, per eV and atom": 0.4, "the perfect crystal's states there": 0.37, "energy over the perfect crystal, eV per atom": 0.147}, "PBEsol": {"the residual resistivity, in µΩ·cm": 102, "the same from each cell alone, µΩ·cm": [100, 110, 96.6], "the same from η of 0.2 to 0.6 eV, µΩ·cm": 107, "the same for the perfect crystal, which should give zero, µΩ·cm": 3.7, "states at the Fermi level, per eV and atom": 0.44, "the perfect crystal's states there": 0.41, "energy over the perfect crystal, eV per atom": 0.132}, "LDA": {"the residual resistivity, in µΩ·cm": 103, "the same from each cell alone, µΩ·cm": [101, 111, 97.5], "the same from η of 0.2 to 0.6 eV, µΩ·cm": 107, "the same for the perfect crystal, which should give zero, µΩ·cm": 3.7, "states at the Fermi level, per eV and atom": 0.44, "the perfect crystal's states there": 0.41, "energy over the perfect crystal, eV per atom": 0.134}}, "the methods' range, as % of their mean": 1, "each element's rough share of the states at the Fermi level within the atoms' spheres, in r²SCAN, %": {"Y": 67, "Al": 33}, "the relaxed cells, in PBEsol": {"density, g/cm³": 3.61, "the perfect crystal's density, g/cm³": 3.68, "swelling over the perfect crystal with as many sites, % by volume (unsure by 0.5 points or more)": 2.0, "the largest principal strain of any cell against the perfect crystal, at equal volumes, % (unsure by up to 2 points)": 2.1, "rms move of the atoms from their sites, Å": 0.4, "shortest and typical distance from an atom of the first element to the nearest of the second, Å": {"Y–Y": [2.9, 3.73], "Y–Al": [2.76, 2.97], "Al–Al": [2.47, 2.72]}}, "the first cell": {"vectors, Å": [[6.146, 10.764, 9.357], [6.154, -10.78, 9.37], [12.365, 0.002, -9.41]], "atoms, Å": [["Al", 15.69, -4.0, -1.16], ["Al", 17.27, -0.89, -1.21], ["Al", 13.71, -0.53, -1.23], ["Al", 6.23, -1.78, 5.77], ["Al", 4.5, -4.56, 5.78], ["Al", 7.86, -4.4, 5.76], ["Al", 18.55, -7.18, 1.23], ["Al", 12.39, 1.81, -5.89], ["Al", 19.92, -6.3, 3.52], ["Al", 17.08, -6.31, 3.51], ["Al", 9.04, -7.01, 10.54], ["Al", 1.49, 1.03, 1.16], ["Al", 4.62, 0.88, 1.07], ["Al", 9.3, -3.56, 3.52], ["Al", 10.81, -0.96, 3.5], ["Al", 7.79, -1.01, 3.6], ["Al", 12.31, -1.69, 1.16], ["Al", 11.13, -4.42, 0.74], ["Al", 14.15, -4.62, 1.13], ["Al", 9.29, -1.79, 5.84], ["Al", 9.22, -3.6, 8.09], ["Al", 10.76, -0.93, 8.12], ["Al", 7.71, -0.95, 8.11], ["Al", 12.24, -1.73, 5.79], ["Al", 10.65, -4.41, 5.8], ["Al", 14.18, -4.71, 5.83], ["Al", 9.04, -3.72, 12.95], ["Al", 10.93, -0.83, 12.92], ["Al", 19.89, -1.06, 3.52], ["Al", 12.27, -1.57, 10.46], ["Al", 10.41, -4.62, 10.44], ["Al", 14.01, -4.7, 10.48], ["Al", 9.4, 1.13, -1.29], ["Al", 6.24, 1.94, -1.19], ["Al", 13.99, -6.42, 8.16], ["Al", 10.62, -6.12, 8.13], ["Al", 15.48, -7.28, 5.93], ["Al", 7.65, 0.95, -3.47], ["Al", 10.93, 1.0, -3.56], ["Al", 6.15, 1.26, 3.3], ["Al", 7.92, 4.59, 3.44], ["Al", 4.2, 4.62, 3.47], ["Al", 9.25, 3.52, 1.03], ["Al", 7.7, 1.05, 0.95], ["Al", 10.85, 0.84, 1.05], ["Al", 6.22, 1.5, 8.16], ["Al", 7.49, 4.45, 7.99], ["Al", 16.94, 4.45, -1.12], ["Al", 9.08, 3.59, 5.83], ["Al", 7.61, 0.63, 5.81], ["Al", 10.86, 0.68, 5.83], ["Al", 18.49, 1.32, 3.48], ["Al", 20.19, 4.63, 3.4], ["Al", 16.93, 4.61, 3.46], ["Al", 9.13, 3.68, 10.57], ["Al", 7.56, 0.63, 10.55], ["Al", 10.86, 0.79, 10.56], ["Al", 5.57, 7.81, 8.38], ["Al", 15.35, 6.82, -1.19], ["Al", 23.41, -0.44, 8.18], ["Al", 19.82, -0.78, 8.17], ["Al", 12.52, -1.74, 15.25], ["Al", 7.62, 5.86, 5.71], ["Al", 18.54, -3.68, 3.54], ["Al", 15.66, -3.74, 3.49], ["Al", 17.07, -1.07, 3.5], ["Al", 13.69, -0.89, 3.48], ["Al", 18.53, -1.84, 1.21], ["Al", 17.1, -4.57, 1.23], ["Al", 7.63, -4.55, 10.63], ["Al", 15.45, -4.02, 8.12], ["Al", 17.12, -0.81, 8.12], ["Al", 13.56, -0.84, 8.1], ["Al", 18.47, -1.85, 5.82], ["Al", 17.05, -4.62, 5.81], ["Al", 20.03, -4.53, 5.83], ["Al", 12.26, 3.61, -3.57], ["Al", 12.26, 1.8, -1.25], ["Al", 13.9, 4.42, -1.27], ["Al", 10.75, 4.34, -1.24], ["Al", 15.23, 3.72, -3.54], ["Al", 13.73, 0.98, -3.54], ["Al", 4.84, 0.59, 5.84], ["Al", 12.26, 1.48, 3.47], ["Al", 14.02, 4.56, 3.42], ["Al", 10.63, 4.54, 3.38], ["Al", 15.48, 3.71, 1.1], ["Al", 13.67, 0.78, 1.12], ["Al", 17.17, 0.61, 1.14], ["Al", 12.22, 1.51, 8.22], ["Al", 13.91, 4.5, 8.26], ["Al", 10.3, 4.65, 8.34], ["Al", 13.67, 0.75, 5.79], ["Al", 17.03, 0.73, 5.81], ["Al", 12.3, 1.59, 12.84], ["Al", 7.9, -6.13, 3.47], ["Al", 10.59, 4.55, 12.88], ["Al", 15.48, 3.67, 10.54], ["Al", 13.66, 0.8, 10.54], ["Al", 17.07, 0.81, 10.52], ["Al", 6.2, -8.78, 8.27], ["Al", 7.73, -6.15, 8.22], ["Al", 17.05, -6.33, -1.14], ["Al", 9.24, -6.78, 5.79], ["Al", 13.54, 1.01, 15.21], ["Al", 11.12, -9.75, 5.95], ["Al", 17.03, -0.87, 12.66], ["Al", 13.67, -0.77, 12.8], ["Al", 18.5, -1.53, 10.41], ["Al", 10.52, 6.04, 1.09], ["Al", 14.18, 6.11, 1.1], ["Al", 15.35, -0.84, 15.19], ["Al", 4.54, -0.74, -1.05], ["Al", 7.6, 10.31, 8.21], ["Al", 13.74, 6.33, 6.01], ["Al", 3.65, -2.16, 1.18], ["Al", 3.07, -3.64, 3.51], ["Al", 4.51, -0.98, 3.48], ["Al", 13.9, -0.75, -5.91], ["Al", 6.24, -1.29, 1.34], ["Al", 10.47, 6.01, 10.65], ["Al", 8.1, -4.68, 1.21], ["Al", 18.43, 1.62, 8.2], ["Al", 13.9, -6.13, -1.18], ["Al", 16.95, 4.28, 8.34], ["Al", 21.66, 3.82, 5.79], ["Al", 19.79, 0.64, 5.82], ["Al", 10.93, 0.81, 15.19], ["Al", 12.35, -9.31, 3.53], ["Al", 14.34, -6.18, 3.51], ["Al", 10.59, -6.03, 3.41], ["Al", 15.62, -7.02, 1.1], ["Al", 19.86, 0.78, 10.48], ["Al", 17.19, -9.77, 1.13], ["Al", 10.97, -0.73, -5.93], ["Al", 13.78, 9.9, 3.42], ["Al", 18.74, 9.32, 1.09], ["Al", 16.87, 6.13, 1.17], ["Al", 13.26, -3.11, -1.07], ["Al", 9.09, -3.89, -1.11], ["Al", 11.12, -1.03, -1.18], ["Al", 7.31, -0.67, -1.14], ["Al", 12.33, -1.46, -3.55], ["Al", 14.15, -4.62, -3.5], ["Y", 15.39, -1.84, -3.37], ["Y", 6.19, -3.6, 8.14], ["Y", 3.15, 1.79, 3.57], ["Y", 9.22, -1.78, 1.02], ["Y", 12.49, -3.68, 3.48], ["Y", 12.36, -3.64, 8.19], ["Y", 9.26, -1.84, 10.57], ["Y", 12.14, -3.65, 12.6], ["Y", 12.33, -7.08, 5.65], ["Y", 6.02, 3.64, 1.27], ["Y", 9.21, 1.75, 3.47], ["Y", 6.05, 3.24, 5.58], ["Y", 9.21, 1.75, 8.21], ["Y", 18.5, 3.29, 1.22], ["Y", 9.18, 1.74, 12.93], ["Y", 21.62, -1.73, 6.01], ["Y", 4.74, 6.24, 5.99], ["Y", 15.38, -1.82, 1.0], ["Y", 15.35, -1.9, 5.91], ["Y", 18.48, -3.61, 8.3], ["Y", 15.56, 1.71, -1.2], ["Y", 12.38, 3.53, 1.18], ["Y", 15.39, 1.69, 3.36], ["Y", 12.18, 3.43, 5.87], ["Y", 15.3, 1.64, 8.23], ["Y", 15.46, 3.84, 5.86], ["Y", 12.28, 3.56, 10.57], ["Y", 15.42, 1.84, 12.96], ["Y", 6.18, -7.1, 5.75], ["Y", 9.26, -8.75, 8.03], ["Y", 15.35, -1.86, 10.28], ["Y", 12.32, 7.11, 3.09], ["Y", 9.11, 7.53, 3.88], ["Y", 12.26, 7.21, 8.66], ["Y", 8.76, 7.64, 7.77], ["Y", 12.05, 8.96, 5.82], ["Y", 10.7, 6.12, 5.87], ["Y", 6.17, -3.62, 3.32], ["Y", 18.67, 3.4, 5.72], ["Y", 21.51, 1.81, 8.07], ["Y", 12.48, -7.22, 1.36], ["Y", 15.39, -8.99, 3.41], ["Y", 15.52, 9.04, 0.92], ["Y", 18.6, 7.34, 3.51], ["Y", 15.42, 7.23, 3.7], ["Y", 7.53, 6.39, 10.28], ["Y", 9.22, -1.57, -3.27], ["Y", 11.28, -4.26, -2.89]]}, "notes_on_the_results": {"doubts": ["In the relaxation up to 14% of a cell's atoms on sites moved by over 0.6 Å, so the lattice has partly rebuilt itself, and the name says only how it began."]}, "run_times": ["relaxations with the learned potential PET-MAD, and not DFT, 4 runs (192 atoms): 39 to 58 s each on 4 vCPUs (AMD EPYC, Intel Xeon).", "PBEsol relaxation, in VASP, 4 runs (192 atoms): 1,065 to 2,836 s each on 32 vCPUs (AMD EPYC, Intel Xeon).", "r²SCAN single point with optical matrix elements, in VASP, 6 runs (192 atoms): 1,001 to 3,132 s each on 32 vCPUs (AMD EPYC, Intel Xeon).", "PBEsol single point with optical matrix elements, in VASP, 6 runs (192 atoms): 831 to 1,684 s each on 32 vCPUs (AMD EPYC, Intel Xeon).", "LDA single point with optical matrix elements, in VASP, 6 runs (192 atoms): 1,065 to 1,786 s each on 32 vCPUs (AMD EPYC)."]}